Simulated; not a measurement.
{"material": "Ti₂N on AlN(000-1)", "family": "contacts to nitride semiconductors", "design": {"semiconductor": "AlN", "face": "(000-1)", "contact": "Ti2N"}, "name": "Ti₂N on AlN(000-1)", "semiconductor": "AlN", "semiconductor_face": "(000-1)", "contact": "Ti2N", "contact_structure": "relaxed from COD 1100031", "contact_space_group": "P4_2/mnm", "spin": "none, so any magnetic order is left out", "terminating_element": null, "segregated_element": null, "method": "Periodic cells of alternating semiconductor and contact, each with two interfaces and its own orientation of the contact, which takes the strain. The learned potential PET-MAD chose each cell's endings and arrangement. Our DFT code then relaxed all but the semiconductor's middle in r²SCAN (PAW, 480 eV). A barrier joins r²SCAN's Fermi level to the bulk's HSE06 band edges through the electrostatic potential in that middle, with spin–orbit coupling in the valence edge. It is the named face's, and the interface energy is the mean of that face's and the opposite one's. The interface energy is against the bulk semiconductor and the strained contact, whose strain energy is the learned potential's, at the chemical potentials given, which are in the middle of any range that is left free, and against the pure element for any added atoms. That with no reservoir has each cell at the potentials that favour it least, of those that the two crystals allow. A relaxation has settled once its forces are under 0.12 eV/Å and the next step promises under 0.03 eV, or once they are under 0.35 eV/Å and two steps have gained under 0.03 eV.", "check_against_measurements": {"summary": "This method failed its comparison with measurements on such contacts. Against published electron barriers of 13 contacts on GaN and AlN, it was 1.16 eV off (root mean square), though studies of n-type and p-type layers differ by more than that among themselves. Within one study, the difference between two contacts was 1.00 eV off, which is worse than the 0.42 eV of predicting none. AlGaN₂, BN, most compounds and interface energies are unchecked. That comparison came before the search was made to favour stoichiometric faces, and a rerun of most of its cases was still worse than predicting none. The calculated gaps of GaN and AlN are 3.15 and 5.61 eV, against a measured 3.43 (Liu et al., MRS Proceedings) and 6.02 (Physical Review B 82, 075208, 2010). So these values are this method's, and aren't known to be a real contact's.", "properties": {}}, "notes": ["with one cell, the barrier is that of the arrangement found, and another search could give a different one", "on this polar face the barrier is rough, as the potential's slope in the semiconductor's middle is followed in a straight line to the face", "every interface is clean and at 0 K; the search lets the outer 3 to 4 Å of each crystal mix, which for a reactive metal can take up most or all of the contact, as that may be only 11 Å thick", "the search is short and can miss the lowest arrangement, and the barriers have no image lowering or band bending", "the k-mesh is shifted to leave out the zone's centre, so states at a band's very edge aren't sampled; a negative barrier means that the Fermi level lies in the band, and its size is rough", "VASP supplied the band edges' small steps from the k-mesh to the true extrema, and the spin–orbit shift", "the search could add or remove outer atoms, so the element that meets the contact needn't be the one that usually ends this face"], "electron_barrier_eV": 2.13, "hole_barrier_eV": 3.48, "hse06_band_gap_eV": 5.61, "interface_energy_J_per_m2": 1.11, "interface_energy_with_no_reservoir_J_per_m2": 2.68, "values_are": "means over the cells", "cells_without_a_result": 0, "barrier_standard_error_eV": 0.27, "barrier_standard_error_is": "from the 0.27 eV by which such a contact's cells usually scatter", "chemical_potentials_against_the_elements_eV": {"Al": -1.63, "N": -1.63, "Ti": -1.39}, "cells": [{"contact_face": "(210)", "contact_strains_percent": [2.8, -2.5], "area_angstrom2": 66.8, "formula": "Al72N104Ti48", "electron_barrier_eV": 2.13, "hole_barrier_eV": 3.48, "interface_energy_J_per_m2": 1.11, "rough_electron_barrier_at_the_opposite_face_eV": 2.59, "k_mesh": [4, 4, 1], "largest_force_eV_per_angstrom": 0.099, "relaxation_settled": true, "thickest_mixed_layer_angstrom": 0.0, "contact_atoms": 72, "contact_atoms_over_3.6_angstrom_from_the_semiconductors": 40, "structure_from_the_learned_potential": {"lattice_angstrom": [[6.212, 0.0, 0.0], [0.0, 10.759, 0.0], [0.008, 2.894, 37.009]], "species": ["Ti", "Ti", "Ti", "Ti", "N", "N", "Ti", "Ti", "Ti", "Ti", "N", "N", "N", "N", "Ti", "Ti", "Ti", "Ti", "Ti", "Ti", "N", "N", "Ti", "Ti", "N", "N", "N", "N", "N", "N", "Al", "Al", "Al", "Al", "Al", "Al", "Al", "Al", "N", "N", "N", "N", "N", "N", "N", "N", "Al", "Al", "Al", "Al", "Al", "Al", "Al", "Al", "N", "N", "N", "N", "N", "N", "N", "N", "Al", "Al", "Al", "Al", "Al", "Al", "Al", "Al", "N", "N", "N", "N", "N", "N", "N", "N", "Al", "Al", "Al", "Al", "Al", "Al", "Al", "Al", "N", "N", "N", "N", "N", "N", "N", "N", "Al", "Al", "Al", "Al", "Al", "Al", "Al", "Al", "N", "N", "N", "N", "N", "N", "N", "N", "Al", "Al", "Al", "Al", "Al", "Al", "Al", "Al", "N", "N", "N", "N", "N", "N", "N", "N", "Al", "Al", "Al", "Al", "Al", "Al", "Al", "Al", "N", "N", "N", "N", "N", "N", "N", "N", "Al", "Al", "Al", "Al", "Al", "Al", "Al", "Al", "N", "N", "N", "N", "N", "N", "N", "N", "Al", "Al", "Al", "Al", "Al", "Al", "Al", "Al", "N", "N", "N", "N", "N", "N", "N", "N", "Ti", "Ti", "Ti", "Ti", "N", "N", "Ti", "Ti", "Ti", "Ti", "N", "N", "N", "N", "Ti", "Ti", "Ti", "Ti", "N", "N", "Ti", "Ti", "Ti", "Ti", "N", "N", "Ti", "Ti", "Ti", "Ti", "N", "N", "Ti", "Ti", "Ti", "Ti", "N", "N", "Ti", "Ti", "Ti", "Ti", "N", "N", "Ti", "Ti", "Ti", "Ti", "N", "N"], "cartesian_positions_angstrom": [[3.101, 2.776, -15.969], [6.207, 2.776, -15.969], [4.657, 8.214, -15.767], [1.551, 8.214, -15.767], [1.549, 4.147, -15.682], [4.655, 4.147, -15.682], [4.649, 0.293, -15.773], [1.543, 0.293, -15.773], [6.209, 5.554, -15.458], [3.103, 5.554, -15.458], [6.211, 7.47, -14.541], [3.105, 7.47, -14.541], [1.555, 9.914, -14.265], [4.66, 9.914, -14.265], [4.655, 3.873, -13.544], [1.549, 3.873, -13.544], [4.657, 6.635, -13.344], [1.551, 6.635, -13.344], [3.107, 9.091, -13.225], [6.212, 9.091, -13.225], [6.21, 5.165, -13.261], [3.104, 5.165, -13.261], [4.664, 0.879, -12.896], [1.558, 0.879, -12.896], [4.657, 2.623, -12.172], [1.551, 2.623, -12.172], [4.659, 8.124, -12.146], [1.553, 8.124, -12.146], [3.109, 0.053, -12.076], [0.003, 0.053, -12.076], [4.661, 2.667, -10.322], [1.555, 2.667, -10.322], [4.66, 8.115, -10.293], [1.554, 8.115, -10.293], [3.108, 0.007, -10.193], [0.003, 0.007, -10.193], [3.106, 5.36, -9.853], [6.212, 5.36, -9.852], [4.659, 6.299, -9.679], [1.554, 6.299, -9.679], [3.107, 3.558, -9.677], [6.213, 3.558, -9.677], [3.107, 8.959, -9.646], [6.213, 8.96, -9.646], [1.555, 0.906, -9.633], [4.661, 0.906, -9.633], [3.107, 3.523, -7.737], [6.213, 3.523, -7.737], [3.106, 8.982, -7.747], [0.0, 8.982, -7.747], [1.554, 0.89, -7.737], [4.66, 0.89, -7.737], [4.66, 6.328, -7.693], [1.554, 6.328, -7.693], [0.001, 5.37, -7.263], [3.107, 5.37, -7.262], [4.66, 2.68, -7.157], [1.554, 2.68, -7.157], [4.66, 8.089, -7.159], [1.554, 8.09, -7.159], [6.213, 10.761, -7.163], [3.107, 0.002, -7.163], [0.001, 5.37, -5.272], [1.554, 8.084, -5.25], [0.001, 0.002, -5.256], [1.554, 2.682, -5.25], [3.107, 5.37, -5.272], [4.66, 8.084, -5.25], [3.107, 10.761, -5.256], [4.66, 2.682, -5.25], [4.659, 6.27, -4.722], [6.212, 8.966, -4.682], [4.659, 0.895, -4.684], [6.212, 3.591, -4.699], [1.553, 6.27, -4.722], [3.106, 8.966, -4.682], [1.553, 0.895, -4.684], [3.106, 3.59, -4.699], [4.659, 6.276, -2.781], [6.212, 8.966, -2.781], [4.659, 0.897, -2.781], [6.212, 3.586, -2.781], [1.553, 6.276, -2.781], [3.106, 8.966, -2.781], [1.553, 0.897, -2.781], [3.106, 3.586, -2.781], [0.0, 5.38, -2.193], [1.553, 8.069, -2.193], [0.0, 0.0, -2.193], [1.553, 2.69, -2.193], [3.106, 5.38, -2.193], [4.659, 8.069, -2.193], [3.106, 10.759, -2.193], [4.659, 2.69, -2.193], [0.0, 5.38, -0.294], [1.553, 8.069, -0.294], [0.0, 0.0, -0.294], [1.553, 2.69, -0.294], [3.106, 5.38, -0.294], [4.659, 8.069, -0.294], [3.106, 10.759, -0.294], [4.659, 2.69, -0.294], [4.659, 6.276, 0.294], [6.212, 8.966, 0.294], [4.659, 0.897, 0.294], [6.212, 3.586, 0.294], [1.553, 6.276, 0.294], [3.106, 8.966, 0.294], [1.553, 0.897, 0.294], [3.106, 3.586, 0.294], [4.659, 6.276, 2.193], [6.212, 8.966, 2.193], [4.659, 0.897, 2.193], [6.212, 3.586, 2.193], [1.553, 6.276, 2.193], [3.106, 8.966, 2.193], [1.553, 0.897, 2.193], [3.106, 3.586, 2.193], [0.0, 5.38, 2.781], [1.553, 8.069, 2.781], [0.0, 0.0, 2.781], [1.553, 2.69, 2.781], [3.106, 5.38, 2.781], [4.659, 8.069, 2.781], [3.106, 10.759, 2.781], [4.659, 2.69, 2.781], [0.001, 5.387, 4.678], [1.554, 8.065, 4.672], [0.001, -0.005, 4.669], [1.554, 2.692, 4.666], [3.107, 5.387, 4.678], [4.66, 8.065, 4.672], [3.107, 10.754, 4.669], [4.66, 2.692, 4.666], [4.659, 6.28, 5.304], [6.212, 8.958, 5.288], [4.659, 0.895, 5.271], [6.212, 3.591, 5.269], [1.553, 6.28, 5.304], [3.106, 8.958, 5.288], [1.553, 0.895, 5.271], [3.106, 3.591, 5.269], [3.105, 3.596, 7.145], [6.211, 3.596, 7.145], [4.659, 0.897, 7.146], [1.553, 0.897, 7.146], [3.106, 8.948, 7.17], [6.212, 8.948, 7.17], [4.658, 6.285, 7.201], [1.553, 6.285, 7.201], [1.553, 2.69, 7.747], [4.658, 2.69, 7.747], [3.107, 10.749, 7.754], [0.001, 10.749, 7.755], [3.106, 5.376, 7.799], [-0.0, 5.376, 7.799], [4.659, 8.084, 7.84], [1.553, 8.084, 7.84], [3.109, 10.674, 9.596], [0.003, 10.674, 9.596], [4.66, 2.753, 9.608], [1.554, 2.753, 9.608], [3.106, 5.348, 9.681], [0.0, 5.348, 9.681], [4.66, 8.107, 9.745], [1.554, 8.107, 9.745], [4.661, 0.887, 10.254], [1.555, 0.886, 10.254], [1.552, 6.279, 10.27], [4.658, 6.279, 10.27], [0.0, 3.554, 10.284], [3.106, 3.554, 10.284], [0.0, 8.999, 10.424], [3.106, 8.999, 10.424], [0.001, 1.526, 11.708], [3.107, 1.526, 11.708], [4.659, 6.355, 12.237], [1.553, 6.355, 12.237], [4.66, 2.619, 12.43], [1.554, 2.619, 12.43], [1.556, 9.555, 12.607], [4.662, 9.555, 12.607], [3.107, 3.907, 12.634], [6.213, 3.907, 12.634], [6.212, 0.225, 13.147], [3.106, 0.225, 13.147], [-0.001, 5.786, 13.394], [3.105, 5.786, 13.394], [3.109, 7.597, 14.337], [0.003, 7.597, 14.337], [1.552, 1.725, 14.237], [4.658, 1.725, 14.237], [4.662, 8.941, 14.614], [1.556, 8.941, 14.614], [4.658, 5.202, 14.756], [1.552, 5.202, 14.756], [0.001, 10.242, 15.027], [3.107, 10.242, 15.027], [6.211, 1.427, 15.674], [3.105, 1.427, 15.674], [0.002, 3.339, 16.396], [3.108, 3.339, 16.396], [4.66, 8.516, 16.672], [1.554, 8.516, 16.672], [4.66, 4.711, 16.739], [1.554, 4.711, 16.739], [4.66, 0.91, 17.027], [1.554, 0.91, 17.027], [0.001, 6.097, 17.058], [3.107, 6.097, 17.058], [6.213, 7.973, 17.967], [3.107, 7.973, 17.967], [0.004, 9.883, 18.825], [3.11, 9.883, 18.825], [4.658, 4.353, 18.765], [1.552, 4.353, 18.765], [4.662, 0.5, 19.093], [1.556, 0.5, 19.093], [4.662, 7.392, 19.256], [1.556, 7.392, 19.256], [0.001, 1.903, 19.242], [3.107, 1.903, 19.242], [6.21, 3.817, 20.09], [3.104, 3.817, 20.09]]}, "structure_relaxed_in_r2scan": {"lattice_angstrom": [[6.212, 0.0, 0.0], [0.0, 10.759, 0.0], [0.0, 2.612, 36.77]], "species": ["Ti", "Ti", "Ti", "Ti", "N", "N", "Ti", "Ti", "Ti", "Ti", "N", "N", "N", "N", "Ti", "Ti", "Ti", "Ti", "Ti", "Ti", "N", "N", "Ti", "Ti", "N", "N", "N", "N", "N", "N", "Al", "Al", "Al", "Al", "Al", "Al", "Al", "Al", "N", "N", "N", "N", "N", "N", "N", "N", "Al", "Al", "Al", "Al", "Al", "Al", "Al", "Al", "N", "N", "N", "N", "N", "N", "N", "N", "Al", "Al", "Al", "Al", "Al", "Al", "Al", "Al", "N", "N", "N", "N", "N", "N", "N", "N", "Al", "Al", "Al", "Al", "Al", "Al", "Al", "Al", "N", "N", "N", "N", "N", "N", "N", "N", "Al", "Al", "Al", "Al", "Al", "Al", "Al", "Al", "N", "N", "N", "N", "N", "N", "N", "N", "Al", "Al", "Al", "Al", "Al", "Al", "Al", "Al", "N", "N", "N", "N", "N", "N", "N", "N", "Al", "Al", "Al", "Al", "Al", "Al", "Al", "Al", "N", "N", "N", "N", "N", "N", "N", "N", "Al", "Al", "Al", "Al", "Al", "Al", "Al", "Al", "N", "N", "N", "N", "N", "N", "N", "N", "Al", "Al", "Al", "Al", "Al", "Al", "Al", "Al", "N", "N", "N", "N", "N", "N", "N", "N", "Ti", "Ti", "Ti", "Ti", "N", "N", "Ti", "Ti", "Ti", "Ti", "N", "N", "N", "N", "Ti", "Ti", "Ti", "Ti", "N", "N", "Ti", "Ti", "Ti", "Ti", "N", "N", "Ti", "Ti", "Ti", "Ti", "N", "N", "Ti", "Ti", "Ti", "Ti", "N", "N", "Ti", "Ti", "Ti", "Ti", "N", "N", "Ti", "Ti", "Ti", "Ti", "N", "N"], "cartesian_positions_angstrom": [[3.106, 2.916, -15.787], [6.212, 2.916, -15.787], [4.659, 8.278, -15.568], [1.553, 8.278, -15.568], [1.553, 4.236, -15.477], [4.659, 4.236, -15.477], [4.659, 0.435, -15.599], [1.553, 0.435, -15.599], [6.212, 5.604, -15.158], [3.106, 5.604, -15.158], [6.212, 7.469, -14.309], [3.106, 7.47, -14.309], [1.553, 9.957, -14.184], [4.659, 9.957, -14.184], [4.659, 3.946, -13.32], [1.553, 3.946, -13.32], [4.659, 6.715, -13.046], [1.553, 6.715, -13.046], [3.106, 9.151, -13.102], [6.212, 9.151, -13.102], [6.212, 5.296, -12.577], [3.106, 5.296, -12.577], [4.659, 0.906, -12.797], [1.553, 0.906, -12.797], [4.659, 2.622, -12.076], [1.553, 2.622, -12.076], [4.659, 8.301, -12.035], [1.553, 8.301, -12.035], [3.106, 0.103, -11.986], [-0.0, 0.103, -11.986], [4.659, 2.673, -10.231], [1.553, 2.673, -10.231], [4.659, 8.122, -10.202], [1.553, 8.122, -10.202], [3.106, 0.013, -10.126], [-0.0, 0.013, -10.126], [3.106, 5.334, -10.469], [6.212, 5.335, -10.469], [4.659, 6.25, -9.83], [1.553, 6.25, -9.83], [3.106, 3.61, -9.7], [6.212, 3.61, -9.7], [3.106, 8.974, -9.576], [6.212, 8.974, -9.576], [1.553, 0.904, -9.563], [4.659, 0.904, -9.563], [3.106, 3.6, -7.797], [6.212, 3.6, -7.797], [3.106, 8.958, -7.708], [0.0, 8.958, -7.708], [1.553, 0.906, -7.694], [4.659, 0.906, -7.694], [4.659, 6.257, -7.855], [1.553, 6.257, -7.855], [-0.0, 5.392, -7.221], [3.106, 5.392, -7.221], [4.659, 2.714, -7.168], [1.553, 2.714, -7.168], [4.659, 8.034, -7.173], [1.553, 8.034, -7.173], [6.212, 10.754, -7.125], [3.106, -0.005, -7.125], [0.0, 5.383, -5.303], [1.553, 8.049, -5.274], [0.0, -0.001, -5.243], [1.553, 2.705, -5.271], [3.106, 5.383, -5.303], [4.659, 8.048, -5.274], [3.106, 10.758, -5.243], [4.659, 2.705, -5.271], [4.659, 6.265, -4.684], [6.212, 8.956, -4.68], [4.659, 0.906, -4.67], [6.212, 3.596, -4.681], [1.553, 6.265, -4.684], [3.106, 8.957, -4.68], [1.553, 0.906, -4.67], [3.106, 3.596, -4.681], [4.659, 6.276, -2.781], [6.212, 8.966, -2.781], [4.659, 0.897, -2.781], [6.212, 3.586, -2.781], [1.553, 6.276, -2.781], [3.106, 8.966, -2.781], [1.553, 0.897, -2.781], [3.106, 3.586, -2.781], [0.0, 5.38, -2.193], [1.553, 8.069, -2.193], [0.0, 0.0, -2.193], [1.553, 2.69, -2.193], [3.106, 5.38, -2.193], [4.659, 8.069, -2.193], [3.106, 10.759, -2.193], [4.659, 2.69, -2.193], [0.0, 5.38, -0.294], [1.553, 8.069, -0.294], [0.0, 0.0, -0.294], [1.553, 2.69, -0.294], [3.106, 5.38, -0.294], [4.659, 8.069, -0.294], [3.106, 10.759, -0.294], [4.659, 2.69, -0.294], [4.659, 6.276, 0.294], [6.212, 8.966, 0.294], [4.659, 0.897, 0.294], [6.212, 3.586, 0.294], [1.553, 6.276, 0.294], [3.106, 8.966, 0.294], [1.553, 0.897, 0.294], [3.106, 3.586, 0.294], [4.659, 6.276, 2.193], [6.212, 8.966, 2.193], [4.659, 0.897, 2.193], [6.212, 3.586, 2.193], [1.553, 6.276, 2.193], [3.106, 8.966, 2.193], [1.553, 0.897, 2.193], [3.106, 3.586, 2.193], [0.0, 5.38, 2.781], [1.553, 8.069, 2.781], [0.0, 0.0, 2.781], [1.553, 2.69, 2.781], [3.106, 5.38, 2.781], [4.659, 8.069, 2.781], [3.106, 10.759, 2.781], [4.659, 2.69, 2.781], [-0.0, 5.388, 4.687], [1.553, 8.064, 4.682], [-0.0, -0.007, 4.676], [1.553, 2.692, 4.674], [3.106, 5.388, 4.687], [4.659, 8.064, 4.682], [3.106, 10.752, 4.676], [4.659, 2.693, 4.674], [4.659, 6.281, 5.297], [6.212, 8.958, 5.279], [4.659, 0.895, 5.256], [6.212, 3.593, 5.258], [1.553, 6.281, 5.297], [3.106, 8.958, 5.279], [1.553, 0.894, 5.256], [3.106, 3.593, 5.258], [3.106, 3.595, 7.15], [6.212, 3.595, 7.15], [4.659, 0.897, 7.146], [1.553, 0.897, 7.146], [3.106, 8.948, 7.177], [6.212, 8.948, 7.177], [4.659, 6.281, 7.214], [1.553, 6.281, 7.214], [1.553, 2.689, 7.717], [4.659, 2.689, 7.717], [3.106, 10.752, 7.726], [0.0, 10.752, 7.726], [3.106, 5.372, 7.784], [0.0, 5.371, 7.784], [4.659, 8.08, 7.816], [1.553, 8.081, 7.816], [3.106, 10.683, 9.592], [0.0, 10.683, 9.592], [4.659, 2.738, 9.6], [1.553, 2.738, 9.6], [3.106, 5.325, 9.698], [0.0, 5.325, 9.698], [4.659, 8.11, 9.751], [1.553, 8.11, 9.751], [4.659, 0.894, 10.208], [1.553, 0.894, 10.208], [1.553, 6.276, 10.239], [4.659, 6.276, 10.239], [0.0, 3.532, 10.239], [3.106, 3.532, 10.239], [0.0, 9.007, 10.38], [3.106, 9.007, 10.38], [0.0, 1.54, 11.702], [3.106, 1.54, 11.702], [4.659, 6.332, 12.207], [1.553, 6.332, 12.207], [4.659, 2.636, 12.417], [1.553, 2.636, 12.417], [1.553, 9.506, 12.606], [4.659, 9.506, 12.606], [3.106, 3.882, 12.743], [6.212, 3.882, 12.743], [6.212, 0.224, 13.121], [3.106, 0.224, 13.121], [0.0, 5.81, 13.425], [3.106, 5.81, 13.425], [3.106, 7.656, 14.278], [0.0, 7.656, 14.278], [1.554, 1.727, 14.217], [4.659, 1.727, 14.217], [4.659, 8.96, 14.589], [1.553, 8.96, 14.589], [4.659, 5.304, 14.795], [1.553, 5.304, 14.795], [0.0, 10.246, 15.029], [3.106, 10.246, 15.029], [6.212, 1.413, 15.648], [3.106, 1.413, 15.648], [0.0, 3.334, 16.293], [3.106, 3.334, 16.293], [4.659, 8.431, 16.626], [1.553, 8.431, 16.626], [4.659, 4.68, 16.712], [1.553, 4.68, 16.712], [4.659, 0.923, 16.998], [1.553, 0.923, 16.998], [0.0, 6.048, 17.148], [3.106, 6.048, 17.148], [6.212, 7.92, 17.968], [3.106, 7.92, 17.968], [0.0, 9.82, 18.758], [3.106, 9.82, 18.758], [4.659, 4.19, 18.694], [1.553, 4.19, 18.694], [4.659, 0.388, 19.039], [1.553, 0.388, 19.039], [4.659, 7.37, 19.275], [1.553, 7.37, 19.275], [0.0, 1.754, 19.207], [3.106, 1.754, 19.207], [6.212, 3.666, 20.032], [3.106, 3.666, 20.032]]}}], "notes_on_the_results": {"notes": ["the search could add or remove atoms at the chemical potentials given, as if from a reservoir, and the interface energy includes what that gained; had the two crystals been their only source, with pure elements left over, the same cells would give 2.68 J/m², or less if those elements reacted in turn"]}, "run_times": ["structure search with the learned potential PET-MAD (224 atoms): 1,352 s on 16 vCPUs (Intel Xeon).", "r²SCAN relaxation in our DFT code (224 atoms): 676 s on 16 vCPUs (AMD EPYC).", "r²SCAN single point in our DFT code (224 atoms): 1,027 s on 16 vCPUs (AMD EPYC)."]}